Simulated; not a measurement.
{"property": "adsorption energy", "adsorbate": "Hacac", "adsorbate_name": "acetylacetone (enol)", "adsorbate_formula": "C5H8O2", "surface": "bare Ir(111)", "series": ["Adsorption of the β-diketones on bare Ir(111), changing the end groups", "Adsorption of Hacac on the close-packed faces of bare metals, changing the metal"], "definition": "The energy of the slab with one adsorbate, less those of the relaxed clean slab and the free adsorbate, so that a negative one means binding. It has no zero-point, thermal or spin–orbit term.", "method": "Plane-wave PAW DFT, with a dipole correction and Gaussian smearing of 0.2 eV, extrapolated to none. r²SCAN+rVV10 relaxed the slabs at a cutoff of 570 eV with a shifted 2×2 mesh, and their energies are single points with a shifted 3×3 mesh. rev-vdW-DF2 and vdW-DF2 each relaxed the lowest structure and its references again, with no search of its own (so a looser form may be lower in it) and with the slab scaled to its own lattice, at 510 eV (570 for vdW-DF2). The free adsorbate is in a box, at Γ with 0.01 eV of smearing, relaxed from a conformer that the learned potential OrbMol chose. The DFT code's cutoffs are the middle of a smooth edge, and its single points have its search for lower electronic states. The slab's runs have no spin.", "slab": "The slab was cut from the bulk crystal, with 4 atomic layers. The lowest 2 are held at the bulk's places. Its cell has 64 Ir, and one adsorbate on one side, which is 0.98 per nm².", "search": "The learned potential PET-MAD with D3 and another learned potential proposed poses from 240 starts and 48 further moves. DFT took a few steps in 10 trials, and went on to relax 3. The search was for the whole molecule, and didn't look for its reactions, whose products may lie much lower. Starts were put in contact, so a barrier may lie between the gas and a structure here.", "known_errors": "Against 16 measured energies of NH₃ and small organic molecules on Cu, Ag, Au and Pt, r²SCAN+rVV10 failed our check. It missed them by 0.22 eV on average (31% of their mean), always binding too strongly, and changes between like cases by 0.22 eV (42%). The other methods' errors in the energies were 11% in rev-vdW-DF2, 34% in vdW-DF2 and 55% in RPBE (4 cases). Against the RPA on its own structures, on Cu, Ru, Mo and TiN, r²SCAN+rVV10 bound molecules more strongly by 0.42 eV on average (44%, in 38 cases), and atoms and radicals by 0.45 eV (12%, in 17). rev-vdW-DF2 did so by 21% and 13%. In 70 random cases, two searches that were at least as thorough as this one differed by over 0.05 eV in five (by up to 1.2 eV, or about 50%), and in a sixth only one of them found a minimum with the molecule whole. So a lower structure is missed in a few per cent or more. In 25 cases, 1.3 to 2 times the area moved the energy by 0.02 eV on average (1%), and 0.19 at most. On ten metallic faces two more held layers moved CO's and O's energies by 0.06 eV on average (2%), and by 0.13 at most. ", "log10_of_the_desorption_rate_per_s": {"about": "Only an estimate, which takes the binding energy for the barrier. Its prefactor of 1e16 per second is assumed, and could be off by two or three powers of ten. Each 0.1 eV of error in the energy is about another, and r²SCAN+rVV10 mostly binds too strongly, so the true rate is probably higher, and may lie outside the range. A reaction may come first.", "150 °C": {"r²SCAN+rVV10": -4, "range_over_the_functionals": [-4, 12]}, "300 °C": {"r²SCAN+rVV10": 1, "range_over_the_functionals": [1, 13]}}, "in_r²SCAN+rVV10": {"geometry": {"about": "A bond here is a distance within 0.4 Å of the sum of two covalent radii, or 0.3 Å with H.", "binding": "2 of its O are each bonded to 1 Ir of the surface; 3 of its C are each bonded to 1 Ir of the surface.", "bonds_to_the_surface": {"adsorbate O (which had bonds to 1 C) to surface Ir": {"ang": [2.04], "bond_index_ICOBI": [0.42]}, "adsorbate C (which had bonds to 2 C and 1 H) to surface Ir": {"ang": [2.17], "bond_index_ICOBI": [0.42]}, "adsorbate C (which had bonds to 2 C and 1 O) to surface Ir": {"ang": [2.17, 2.18], "bond_index_ICOBI": [0.45, 0.55]}, "adsorbate O (which had bonds to 1 C and 1 H) to surface Ir": {"ang": [2.37], "bond_index_ICOBI": [0.18]}}, "height_of_its_lowest_O_over_the_outermost_Ir_ang": 1.98, "its_most_changed_bonds_free_and_adsorbed_ang": {"C–O": [[1.254, 1.396], [1.312, 1.408]], "C–C": [[1.426, 1.487], [1.376, 1.435], [1.486, 1.497], [1.501, 1.511]], "O–H": [[1.036, 1.01]]}, "largest_move_in_the_slab_but_for_H_ang": {"Ir": 0.19}, "shortest_distance_to_its_periodic_images_ang": 4.39}, "parts_of_the_energy_eV": {"straining_the_slab": 0.41, "straining_the_adsorbate": 2.38, "between_its_periodic_images_without_the_slab": -0.01, "joining_the_two_in_those_shapes": -4.44}, "rVV10's_term_within_the_whole_eV": -0.81, "bader_charges_e": {"net_on_the_adsorbate's_atoms": -0.43, "at_its_closest_bonds_before_and_after": {"adsorbate O (which had bonds to 1 C)": [-1.2, -1.05], "adsorbate C (which had bonds to 2 C and 1 H)": [-0.05, -0.09], "adsorbate C (which had bonds to 2 C and 1 O)": [0.68, 0.43], "adsorbate O (which had bonds to 1 C and 1 H)": [-1.2, -1.12]}}, "dipole_of_the_free_adsorbate_debye": 3.12, "work_function_clean_and_covered_eV": [5.63, 4.61], "d_band_centre_of_the_clean_site_from_the_fermi_level_eV": {"Ir": -2.32}, "other_relaxed_structures": [{"binding": "2 of its C are each bonded to 1 Ir of the surface; 1 of its O is bonded to 1 Ir of the surface.", "closest_bonds": ["adsorbate C (which had bonds to 2 C and 1 O) to surface Ir, 2.15 Å", "adsorbate O (which had bonds to 1 C) to surface Ir, 2.06 Å"], "energy_from_the_same_zero_eV": -1.65}, {"binding": "1 of its C is bonded to 1 Ir of the surface.", "closest_bonds": ["adsorbate C (which had bonds to 2 C and 1 H) to surface Ir, 2.29 Å"], "energy_from_the_same_zero_eV": -1.21}], "structure": {"about": "In Å, from the slab's nearest atom, with z along the outward normal.", "cell_ang": [[10.844, 0.0, 0.0], [-5.422, 9.391, 0.0], [0.0, 0.0, 28.0]], "adsorbate": ["C -2.52 -0.44 3.15", "C -1.76 0.32 2.08", "O -0.43 -0.10 1.99", "C -1.84 1.80 2.16", "C -0.71 2.69 2.21", "C -0.81 4.00 2.93", "O 0.60 2.19 2.27", "H -2.47 -1.51 2.94", "H -3.56 -0.13 3.18", "H -2.05 -0.25 4.12", "H -2.77 2.21 2.55", "H -0.06 4.71 2.55", "H -1.80 4.44 2.81", "H -0.60 3.83 3.99", "H 0.47 1.19 2.29"], "nearest_atoms_of_the_slab": ["Ir 0.00 0.00 0.00", "Ir -1.40 2.50 0.16", "Ir -2.69 0.05 0.13", "Ir 1.35 2.42 0.04", "Ir 0.00 4.82 -0.03", "Ir -4.12 2.43 -0.02", "Ir -2.74 4.80 -0.03", "Ir -1.38 -2.33 -0.03", "Ir 2.73 0.06 -0.01", "Ir -4.08 -2.26 -0.01", "Ir 1.36 -2.30 -0.02", "Ir -5.42 0.07 -0.01", "Ir -1.37 7.13 -0.02", "Ir 2.70 4.77 -0.01"]}}, "as_the_other_functionals_relaxed_it": {"rev-vdW-DF2": {"lattice_longer_by_percent": 0.6, "bond_from_its_O_to_Ir_ang": 2.05}, "vdW-DF2": {"lattice_longer_by_percent": 4.0, "binding": "1 of its O is bonded to 1 Ir of the surface; 2 of its C are each bonded to 1 Ir of the surface.", "bond_from_its_O_to_Ir_ang": 2.12}}, "orbital_levels_from_the_vacuum_eV": {"about": "An empty level within 1.2 eV of the vacuum is left out.", "r²SCAN+rVV10": {"free_adsorbate": {"highest_filled": -6.14, "lowest_empty": -2.11}}}, "runs_below": "They are those on the slab with its adsorbate, and any that ran out of memory. The references' had like inputs, and are left out with their warnings. The first steps were stopped after six on purpose, which the DFT code can call a failure.", "run_times": ["relaxations with a learned potential, and not DFT (79 atoms): 46 s on one shared H100.", "search for poses with the learned potential PET-MAD-S 1.6.0 and D3 (79 atoms): 1,223 s on 16 vCPUs (AMD EPYC).", "r²SCAN+rVV10 first steps from several poses in the DFT code, 3 runs (79 atoms): 568 to 1,026 s each on 8 vCPUs (AMD EPYC).", "r²SCAN+rVV10 relaxation, 3 runs (79 atoms): 217 to 538 s each on 8 vCPUs (AMD EPYC).", "r²SCAN+rVV10 single point, 3 runs (79 atoms): 412 to 1,125 s each on 8 vCPUs (AMD EPYC).", "rev-vdW-DF2 relaxation (79 atoms): 233 s on 8 vCPUs (AMD EPYC).", "rev-vdW-DF2 single point (79 atoms): 138 s on 8 vCPUs (AMD EPYC).", "vdW-DF2 relaxation (79 atoms): 376 s on 8 vCPUs (AMD EPYC).", "vdW-DF2 single point (79 atoms): 129 s on 8 vCPUs (AMD EPYC)."]}